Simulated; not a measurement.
{"formula": "Ca3Si3O8(OH)2", "space_group": "P-1", "property": "orbital make-up of the electronic states", "method": {"name": "r²SCAN, with Löwdin's projections of the states", "program": "our DFT code", "known_error": "In our tests on 61 crystals, our DFT code and VASP agreed within 0.05 eV on a centre and 1 point on a share nine times in ten, but another choice of orbitals often changes a share by 10 to 60% of itself, and typically moves a centre by 0.1 eV, or by 0.3 for an early metal's d and 0.7 for a metal's p."}, "notes": ["Our DFT code projects the states on free atoms' orbitals, made orthogonal by Löwdin's method, and our own script averages over energy, so counts and shares are approximate.", "A shell's centre is the mean energy of the middle 80% of its filled states, over all its element's atoms, and its marks are the means around their 10% and 90% points. Its count includes its share of the bonds, so a formally empty shell has one too.", "What a shell has below the lowest energy that is counted, as in the 2s bands of N, O and F, is left out, so its count can be short.", "Energies are from the valence-band top, and states are counted down to −12 eV. A shell may have gaps between its marks, so its centre is a mean and needn't be a level. Weight in a distant band can pull a mark far out, and the centre too.", "The shares of the highest filled and the lowest empty state are means over any states that are degenerate with them. Those within 0.3 eV can differ, since a flatter band nearby can outweigh that state.", "The empty d shell of Ca is projected on for the shares, and not for the counts.", "The d shell of Ca is wide enough to take in part of the neighbours' states, so its weight in the filled states can be too high.", "The remaining notes are on the crystal's structure and ground state.", "The gap in r²SCAN is typically 20 to 30% too narrow, by our tests."], "caution": "Some of these results are doubtful; see the notes after them.", "structure": {"cell": {"a": 6.805, "b": 6.953, "c": 9.473, "alpha": 95.74, "beta": 108.68, "gamma": 95}, "sites": [["Ca", "2i", 0.1825, 0.2792, 0.3446], ["Ca", "2i", 0.2427, 0.096, 0.6801], ["Ca", "2i", 0.2676, 0.847, 0.0082], ["H", "2i", 0.0211, 0.4006, 0.6538], ["H", "2i", 0.0862, 0.4694, 0.8796], ["Si", "2i", 0.2705, 0.8023, 0.3759], ["Si", "2i", 0.2762, 0.304, 0.0489], ["Si", "2i", 0.3289, 0.6239, 0.661], ["O", "2i", 0.089, 0.1919, 0.0884], ["O", "2i", 0.0899, 0.6079, 0.2947], ["O", "2i", 0.1477, 0.9748, 0.4193], ["O", "2i", 0.1972, 0.7697, 0.7254], ["O", "2i", 0.2061, 0.4079, 0.5926], ["O", "2i", 0.2118, 0.5008, 0.9693], ["O", "2i", 0.3661, 0.1594, 0.9481], ["O", "2i", 0.4015, 0.8559, 0.2706], ["O", "2i", 0.4136, 0.7212, 0.5323], ["O", "2i", 0.4466, 0.3949, 0.2136]], "relaxed_in": "r²SCAN", "starting_structure": "a measured one from the Crystallography Open Database"}, "values": {"filled_shells": {"H 1s": {"electrons_per_atom": 0.4, "centre_eV": -6.68, "lower_mark_eV": -7.8, "upper_mark_eV": -4.6}, "Si 3p": {"electrons_per_atom": 0.9, "centre_eV": -4.03, "lower_mark_eV": -6.9, "upper_mark_eV": -1.7}, "O 2p": {"electrons_per_atom": 5.2, "centre_eV": -2.4, "lower_mark_eV": -5.8, "upper_mark_eV": -0.6}}, "shares_within_0.3_eV_of_the_valence_band_top_percent": {"O 2p": 95, "Ca 3d": 2, "Si 3p": 1, "the rest": 2}, "shares_within_0.3_eV_of_the_conduction_band_bottom_percent": {"Ca 3d": 7, "O 2p": 4, "H 1s": 3, "Si 3p": 1, "the rest": 85}, "shares_of_the_highest_filled_state_percent": {"O 2p": 96, "Ca 3d": 2, "Si 3p": 1, "the rest": 2}, "shares_of_the_lowest_empty_state_percent": {"Ca 3d": 6, "H 1s": 3, "O 2p": 2, "the rest": 89}}, "ground_state": {"method": "r²SCAN", "program": "our DFT code", "energy_above_hull_meV_per_atom": 0, "magnetic_order": "none"}, "notes_on_the_results": {"notes": ["The rest of the states lies in shells that aren't named, such as most elements' outer s, or in no orbital, as between the atoms. At the conduction-band bottom it is so large that the named shells are a poor description. Most metals' empty p shells aren't projected on, so their neighbours' counts and shares take in part of that weight."]}, "run_times": {"this_property": ["Our DFT code, r²SCAN single point with density of states, 2 runs (36 atoms, 48 k-points, 504-point k-mesh for the density of states): 91 s to 1.9 min each on 16 vCPUs (AMD EPYC).", "Of these, the runs added for the analysis of the shells (methods run: r²SCAN) used 31 vCPU-minutes.", "Of these, the runs added for the analysis of the band edges (methods run: r²SCAN) used 24 vCPU-minutes.", "A calculation may also rest on runs that weren't added for it."]}}